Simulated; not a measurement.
{"formula": "CaTiO3", "space_group": "R-3c", "property": "elastic stiffness", "method": {"name": "r²SCAN, from the stresses under small strains with the atoms relaxed, at 0 K", "program": "dft", "known_error": "In our tests of r²SCAN on semiconductors and insulators without moments, the bulk modulus was typically 6% from the measured one (167 crystals), and the shear modulus 4%, mostly too high (57)."}, "notes": ["The remaining notes are on the crystal's structure and ground state.", "The gap in r²SCAN is typically 20 to 30% too narrow, by our tests."], "caution": "Some of these results are doubtful; see the notes after them.", "values": {"bulk_modulus_GPa": null, "shear_modulus_GPa": null, "young_modulus_GPa": null, "poisson_ratio": null, "elastically_stable": null, "elastic_constants_GPa": null, "density_g_per_cm3": 4.03}, "measured": ["Measured on CaTiO3 (Pnma): density 4.1 g/cm³ (293 K).", "Measured on CaTiO3 (perovskite, Pnma): density 4 g/cm³ (approximate).", "Measured on CaTiO3 (perovskite, optically isometric): density 4.05 g/cm³ (stabilised by a few per cent calcium aluminate in solid solution)."], "structure": {"cell": {"a": 5.427, "c": 13.179}, "sites": [["Ca", "6a", 0, 0, 0.25], ["Ti", "6b", 0, 0, 0], ["O", "18e", 0.431, 0, 0.25]], "relaxed_in": "r²SCAN", "starting_structure": "a calculated one from the Open Quantum Materials Database"}, "ground_state": {"method": "r²SCAN", "program": "dft", "energy_above_hull_meV_per_atom": 14, "magnetic_order": "none"}, "notes_on_the_results": {"notes": ["A strain of about 1% moves atoms by up to 0.27 Å, too far for the stresses to be taken as linear in it, so there are no reliable elastic constants. The crystal is very soft along that motion, or unstable. Atoms of the site O move furthest, one of them roughly along [21−1], under the strain ε₃ = +1%, ε₄ = +0.8%, ε₅ = −1.3% (x along a and y in the plane of a and b).", "A linear fit to the stresses all the same gives, in GPa, C₁₁ = 338, C₁₂ = 221, C₁₃ = 114, C₃₃ = 282, C₄₄ = 40.7, C₁₄ = 48.8 (atoms relaxed under strains of about 1%, x along a and y in the plane of a and b). By those the crystal would be mechanically unstable, but such a fit can't show that it is. These numbers may be far off, and don't count as results.", "The remaining notes are on the crystal's structure and ground state.", "The crystal lies 14 meV per atom above another structure of this formula, a measured one (COD 1567488) in space group Pnma."]}, "run_times": {"this_property": ["r²SCAN relaxation in a fixed cell for the elastic constants, 4 runs (10 atoms, 196 k-points): from 13 s to 18 s (both of those: 6 steps) on 16 vCPUs, summing to 61 s."]}}